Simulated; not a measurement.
{"series": "surface segregation, as the face changes (dopant: As; its sublattice: anion sites; crystal: InP; cover: none)", "what_changes": "the face", "about": "These values are gathered from the members' own records, and the series may have further members that aren't given here. A pair of members is compared in the methods that have both. The methods disagree on it if two put it in opposite orders, each by more than any stated margin, and it's otherwise too close to tell if one is within that margin. Signs are counted likewise. A percentage is null where the mean size is within the margin. Agreement between methods doesn't show that they're right.", "quantities": [{"quantity": "the segregation energy from a deep layer to the lowest site in the outermost layer of the atoms that it replaces, with any cover left in place, in eV", "methods_and_checks": ["Plane-wave PAW DFT on slabs in the DFT code, with no zero-point terms. The structures were relaxed with r²SCAN+rVV10, and any other method is a single point on those. This sort of step missed our check against measurements. Against 6 measured segregation enthalpies on Si(001) and Ge(001), r²SCAN+rVV10 was off by 0.29 eV on average (53% of their mean size), and too low in 4. On the same structures the error was 0.30 eV (53%) in HSE06-D3(BJ), 0.26 eV (47%) in rev-vdW-DF2, 0.28 eV (51%) in RPBE. Of 9 differences over 0.3 eV between those cases, r²SCAN+rVV10 had the right sign in 8, and was off by 0.39 eV (72%) on average. The references are all one laboratory's, from growth that may not have reached equilibrium, and no compound was checked. RPBE has no dispersion term, so can put a state that dispersion binds, as it does a large adsorbed molecule, far too high. The methods' agreement is therefore also counted without it. "], "members": [{"member": "(001)-2×4 with mixed dimers", "r²SCAN+rVV10": -0.25, "HSE06-D3(BJ)": -0.24, "rev-vdW-DF2": -0.28, "RPBE": -0.29, "ωB97M-V": -0.25}, {"member": "(110)", "r²SCAN+rVV10": -0.23, "HSE06-D3(BJ)": -0.21, "rev-vdW-DF2": -0.26, "RPBE": -0.27, "ωB97M-V": -0.22}, {"member": "(111)A-2×2", "r²SCAN+rVV10": -0.23, "HSE06-D3(BJ)": -0.22, "rev-vdW-DF2": -0.26, "RPBE": -0.26, "ωB97M-V": -0.2}], "agreement": {"margin": 0.03, "all methods but RPBE": {"on_each_member's_sign": {"agree": 3, "disagree": 0}, "on_each_pair's_order": {"agree": 0, "disagree": 0, "too_close_to_tell": 3}}, "all methods": {"on_each_member's_sign": {"agree": 3, "disagree": 0}, "on_each_pair's_order": {"agree": 0, "disagree": 0, "too_close_to_tell": 3}}, "HSE06-D3(BJ) against r²SCAN+rVV10": {"on_each_member's_sign": {"agree": 3, "disagree": 0}, "on_each_pair's_order": {"agree": 0, "disagree": 0, "too_close_to_tell": 3}, "mean_difference": 0.0133, "mean_absolute_difference_as_percent_of_the_mean_size": 5.6, "mean_absolute_difference_in_changes_between_members_as_percent_of_their_mean_size": null}, "rev-vdW-DF2 against r²SCAN+rVV10": {"on_each_member's_sign": {"agree": 3, "disagree": 0}, "on_each_pair's_order": {"agree": 0, "disagree": 0, "too_close_to_tell": 3}, "mean_difference": -0.03, "mean_absolute_difference_as_percent_of_the_mean_size": 12.7, "mean_absolute_difference_in_changes_between_members_as_percent_of_their_mean_size": null}, "ωB97M-V against r²SCAN+rVV10": {"on_each_member's_sign": {"agree": 3, "disagree": 0}, "on_each_pair's_order": {"agree": 0, "disagree": 0, "too_close_to_tell": 3}, "mean_difference": 0.0133, "mean_absolute_difference_as_percent_of_the_mean_size": 5.6, "mean_absolute_difference_in_changes_between_members_as_percent_of_their_mean_size": null}, "RPBE against r²SCAN+rVV10": {"on_each_member's_sign": {"agree": 3, "disagree": 0}, "on_each_pair's_order": {"agree": 0, "disagree": 0, "too_close_to_tell": 3}, "mean_difference": -0.0367, "mean_absolute_difference_as_percent_of_the_mean_size": 15.5, "mean_absolute_difference_in_changes_between_members_as_percent_of_their_mean_size": null}}}, {"quantity": "the segregation energy from a deep layer to the lowest site in the second outermost layer of the atoms that it replaces, with any cover left in place, in eV", "methods_and_checks": ["Plane-wave PAW DFT on slabs in the DFT code, with no zero-point terms. The structures were relaxed with r²SCAN+rVV10, and any other method is a single point on those. This sort of step missed our check against measurements. Against 6 measured segregation enthalpies on Si(001) and Ge(001), r²SCAN+rVV10 was off by 0.29 eV on average (53% of their mean size), and too low in 4. On the same structures the error was 0.30 eV (53%) in HSE06-D3(BJ), 0.26 eV (47%) in rev-vdW-DF2, 0.28 eV (51%) in RPBE. Of 9 differences over 0.3 eV between those cases, r²SCAN+rVV10 had the right sign in 8, and was off by 0.39 eV (72%) on average. The references are all one laboratory's, from growth that may not have reached equilibrium, and no compound was checked. RPBE has no dispersion term, so can put a state that dispersion binds, as it does a large adsorbed molecule, far too high. The methods' agreement is therefore also counted without it. "], "members": [{"member": "(001)-2×4 with mixed dimers", "r²SCAN+rVV10": -0.1, "HSE06-D3(BJ)": -0.1, "rev-vdW-DF2": -0.11, "RPBE": -0.1, "ωB97M-V": -0.11}, {"member": "(110)", "r²SCAN+rVV10": -0.01, "HSE06-D3(BJ)": 0.0, "rev-vdW-DF2": -0.02, "RPBE": -0.02, "ωB97M-V": -0.01}, {"member": "(111)A-2×2", "r²SCAN+rVV10": -0.03, "HSE06-D3(BJ)": -0.03, "rev-vdW-DF2": -0.03, "RPBE": -0.04, "ωB97M-V": -0.04}], "agreement": {"margin": 0.03, "all methods but RPBE": {"on_each_member's_sign": {"agree": 1, "disagree": 0, "too_close_to_tell": 2}, "on_each_pair's_order": {"agree": 2, "disagree": 0, "too_close_to_tell": 1}}, "all methods": {"on_each_member's_sign": {"agree": 1, "disagree": 0, "too_close_to_tell": 2}, "on_each_pair's_order": {"agree": 2, "disagree": 0, "too_close_to_tell": 1}}, "HSE06-D3(BJ) against r²SCAN+rVV10": {"on_each_member's_sign": {"agree": 1, "disagree": 0, "too_close_to_tell": 2}, "on_each_pair's_order": {"agree": 2, "disagree": 0, "too_close_to_tell": 1}, "mean_difference": 0.00333, "mean_absolute_difference_as_percent_of_the_mean_size": 7.1, "mean_absolute_difference_in_changes_between_members_as_percent_of_their_mean_size": 11.1}, "rev-vdW-DF2 against r²SCAN+rVV10": {"on_each_member's_sign": {"agree": 1, "disagree": 0, "too_close_to_tell": 2}, "on_each_pair's_order": {"agree": 2, "disagree": 0, "too_close_to_tell": 1}, "mean_difference": -0.00667, "mean_absolute_difference_as_percent_of_the_mean_size": 14.3, "mean_absolute_difference_in_changes_between_members_as_percent_of_their_mean_size": 11.1}, "ωB97M-V against r²SCAN+rVV10": {"on_each_member's_sign": {"agree": 1, "disagree": 0, "too_close_to_tell": 2}, "on_each_pair's_order": {"agree": 2, "disagree": 0, "too_close_to_tell": 1}, "mean_difference": -0.00667, "mean_absolute_difference_as_percent_of_the_mean_size": 14.3, "mean_absolute_difference_in_changes_between_members_as_percent_of_their_mean_size": 11.1}, "RPBE against r²SCAN+rVV10": {"on_each_member's_sign": {"agree": 1, "disagree": 0, "too_close_to_tell": 2}, "on_each_pair's_order": {"agree": 2, "disagree": 0, "too_close_to_tell": 1}, "mean_difference": -0.00667, "mean_absolute_difference_as_percent_of_the_mean_size": 14.3, "mean_absolute_difference_in_changes_between_members_as_percent_of_their_mean_size": 11.1}}}]}